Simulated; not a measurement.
{"formula": "CaCuZnAl", "space_group": "R3m", "property": "electric field gradients and quadrupole couplings", "method": {"name": "r²SCAN", "program": "dft", "known_error": "In our tests on 74 crystals, 83 quadrupole couplings of various elements lay typically 10% from the measured ones, and within 25% four times in five, though small ones can be far off."}, "notes": ["The gradients are for atoms at rest. Vzz is the tensor's principal value of largest size. A coupling is the size of eQVzz/h, for the isotope's tabulated quadrupole moment Q (Stone, IAEA, INDC(NDS)-0833, 2021)."], "caution": "Some of these results are doubtful; see the notes after them.", "values": {"sites": {"Ca": {"Vzz_1e21_V_per_m2": -2.24, "asymmetry": 0.0, "isotope": "43Ca", "quadrupole_coupling_size_MHz": 2.21, "highest_NQR_line_MHz": 0.474}, "Cu": {"Vzz_1e21_V_per_m2": 3.98, "asymmetry": 0.0, "Vzz_axis": "along c", "isotope": "63Cu", "quadrupole_coupling_size_MHz": 21.2, "highest_NQR_line_MHz": 10.6}, "Zn": {"Vzz_1e21_V_per_m2": 6.5, "asymmetry": 0.0, "isotope": "67Zn", "quadrupole_coupling_size_MHz": 19.2, "highest_NQR_line_MHz": 5.75}, "Al": {"Vzz_1e21_V_per_m2": 3.17, "asymmetry": 0.0, "isotope": "27Al", "quadrupole_coupling_size_MHz": 11.2, "highest_NQR_line_MHz": 3.37}}}, "structure": {"cell": {"a": 4.258, "c": 15.322}, "sites": [["Ca", "3a", 0, 0, 0], ["Cu", "3a", 0, 0, 0.1904], ["Zn", "3a", 0, 0, 0.8021], ["Al", "3a", 0, 0, 0.5153]], "relaxed_in": "r²SCAN", "starting_structure": "a calculated one from the Alexandria database"}, "ground_state": {"method": "r²SCAN", "program": "dft", "energy_above_hull_meV_per_atom": 45, "magnetic_order": "none"}, "notes_on_the_results": {"notes": ["By Löwdin's projections, Cu's d orbitals hold 9.75 electrons, and dxy + dx²−y² − (dxz + dyz)/2 − dz² is −0.05, with z along the axis of Vzz. These counts move charge from anions to cations, so they compare only between sites with like neighbours, and to about 0.03 electron. A positive imbalance makes Vzz more positive, but uneven p orbitals, which aren't counted, often outweigh it.", "At Ca, Zn and Al, a coarser mesh of k-points may change the gradient by up to a quarter, or by 0.04 × 10²¹ V/m² where it is small."]}, "run_times": {"this_property": ["r²SCAN single point with electric field gradients (4 atoms, 16,000 k-points): 31 s on 16 vCPUs (AMD EPYC).", "r²SCAN single point with electric field gradients (4 atoms, 5,292 k-points): 42 s on 4 vCPUs (AMD EPYC).", "r²SCAN single point (4 atoms, 3,125 k-points): 38 s on 4 vCPUs (AMD EPYC).", "Together these used 14 vCPU-minutes."]}}